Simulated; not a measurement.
{"formula": "Li2AgLaBr6", "space_group": "R3", "property": "band gap", "method": {"name": "HSE06, without phonons or spin–orbit coupling, but for the values that name the coupling", "program": "dft"}, "notes": ["HSE06's band edges were sought on its k-mesh, at points where the ground state's bands lie at or near their edges, and where its own levels pointed to a narrower gap. So a place that symmetry doesn't fix is usually taken from those bands, and is only rough.", "The change that spin–orbit coupling makes to the gap is from HSE06 made self-consistent with it.", "Coordinates of k are in the reciprocal axes of the conventional cell."], "values": {"band_gap_eV": 4.56, "gap_type": "indirect", "valence_top_at": "near k = (0, 0, 0.79)", "conduction_bottom_at": "zone-boundary point k = (0, 0.5, 1)", "least_direct_gap_eV": 4.74, "least_direct_gap_at": "zone-boundary point k = (0, 0.5, 1)", "band_gap_with_spin_orbit_eV": 4.49, "least_direct_gap_with_spin_orbit_eV": 4.71}, "structure": {"cell": {"a": 7.049, "c": 19.056}, "sites": [["Li", "3a", 0, 0, 0], ["Li", "3a", 0, 0, 0.4969], ["Ag", "3a", 0, 0, 0.2038], ["La", "3a", 0, 0, 0.694], ["Br", "9b", 0.0041, 0.6366, 0.257], ["Br", "9b", 0.0106, 0.3786, 0.7597]], "relaxed_in": "r²SCAN+rVV10", "starting_structure": "a calculated one from the Alexandria database"}, "ground_state": {"method": "r²SCAN+rVV10", "program": "dft", "energy_above_hull_meV_per_atom": 60, "band_gap_eV": 3.58, "magnetic_order": "none"}, "notes_on_the_results": {"on_the_method": {"known_error": "In our tests on ten ionic halides to which it gave 4 to 6 eV, HSE06 was 1.1 to 2.6 eV narrower than the measured band gap."}}, "run_times": {"this_property": ["HSE06 single point with band energies (10 atoms, 25 k-points, bands at 4 k-points): 24 s on 16 vCPUs (Intel Xeon).", "r²SCAN+SOC single point with band energies (10 atoms, 25 k-points, with a search for the band edges over many further k-points): 11 s on 16 vCPUs (Intel Xeon).", "HSE06+SOC single point with band energies (10 atoms, 25 k-points, bands at 3 k-points): 3.4 min on 16 vCPUs (Intel Xeon).", "r²SCAN single point, 2 runs (10 atoms): 7 s (50 k-points) and 14 s (162 k-points) on 4 vCPUs (Intel Xeon).", "r²SCAN single point with band energies, 3 runs (10 atoms, 50 k-points): from 13 s (bands at 13 k-points) to 28 s (bands at 41 k-points) on 4 vCPUs (Intel Xeon), summing to 65 s.", "Together these used 69 vCPU-minutes."]}}